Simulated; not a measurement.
{"formula": "Ba(NH3)2Br2", "space_group": "R-3m", "property": "lattice thermal conductivity", "of": {"temperature_K": 300}, "method": {"name": "the phonons' Boltzmann equation with three-phonon, four-phonon and isotope scattering, and wave-like tunnelling between branches, on forces from r²SCAN+rVV10", "program": "The DFT code, phono3py 4.13 and FourPhonon 1.3, with our own scripts for the force constants", "known_error": "In our tests near 300 K, some in PBEsol, crystals that were too anharmonic for this method or had imaginary modes came out at 0.3 to 4 times the measured value."}, "notes": ["The crystal is taken as perfectly ordered, and any mixing of its elements on one kind of site, as in a solid solution, would usually lower the conductivity, and greatly if their masses differ widely.", "Wavevectors q are in the reciprocal axes of the conventional cell.", "The remaining notes are on the crystal's structure and ground state.", "The gap in r²SCAN+rVV10 is typically 20 to 30% too narrow, by our tests."], "caution": "Some of these results are doubtful; see the notes after them.", "values": {"conductivity_W_per_m_K": null}, "structure": {"cell": {"a": 5.489, "c": 17.933}, "sites": [["Ba", "3a", 0, 0, 0], ["N", "6c", 0, 0, 0.1641], ["H", "18h", 0.0985, 0.9015, 0.1866], ["Br", "6c", 0, 0, 0.3928]], "relaxed_in": "r²SCAN+rVV10", "starting_structure": "a calculated one from the Alexandria database"}, "ground_state": {"method": "r²SCAN+rVV10", "program": "dft", "energy_above_hull_meV_per_atom": 0, "magnetic_order": "none"}, "notes_on_the_results": {"notes": ["The conductivity isn't settled, since the calculation gives its phonons a mean width of 30.7% of their frequencies, counting none as over 100%, which is too wide for the method, whose limit is 8%. That width may be the method's error, since the crystal has stiff bonds, with phonons up to 3490 cm⁻¹, and where such bonds swing, as in a molecular ion, this method can overstate four-phonon scattering. Without four-phonon scattering, whose calculated rates are unsure once they are so high, the mean width would be 3.0%. The fitted force constants give no imaginary phonon.", "Much of the heat would pass by tunnelling between modes, which this method overestimates in a crystal of weakly bound layers, chains or molecules. The solution itself came to 2.38 W/(m K), as a mean over directions. That and the figures below may be far off, and count as no values. In our tests, crystals that were too anharmonic mostly came out at 0.4 to 0.9 times their measured conductivities, but CuI at 4 times. The force constants were fitted to the forces in 92 randomly displaced supercells, with Born charges found by perturbation theory with r²SCAN.", "By direction, the solution came to 2.95 W/(m K) in the plane of a and b, and 1.25 along c. The lowest isn't settled, since much of it is tunnelling between modes, which this method overestimates across weakly bound layers or chains.", "The heat capacity is 1.71 MJ/(m³ K). In displacements as large as classical thermal motion's, the cubic forces are 18% of the harmonic ones. The strongest bonds set that figure, which says little of a loosely held atom. Over all the modes, most of which carry little heat, the phonons' widths are on average 30.7% of their frequencies, and would be 3.0% without four-phonon scattering. Four-phonon collisions make 37% of the scattering of those that carry the heat.", "Half of the heat is carried by phonons below 33 cm⁻¹, and nine tenths below 83, in a spectrum that reaches 3490 and whose widest gap runs from 1700 to 3384. Half is carried by free paths of over 7.5 nm, in modes that hold 0.91% of the heat capacity. Half is carried by phonons that are faster than 1.7 km/s, and half by those that live longer than 4.6 ps. These medians follow whichever modes still carry the heat, so more scattering can raise them.", "By frequency, in steps of 20 cm⁻¹ from zero, the shares of the heat are 26, 32, 24, 7, 4 and 3%, with 4% above 120. By branch, counted from the lowest at each wavevector, the first 6 carry 31, 22, 33, 3, 1 and 2%, and the other 27 together 8%.", "These are the 8 modes with the largest shares of the heat on this mesh of 729 wavevectors, each with its number of equivalent wavevectors, its frequency, speed and lifetime, and their joint share: branch 1 at q = (1/9, 0, 0), ×6, 14 cm⁻¹, 1.7 km/s, 33 ps, 6.9%; branch 3 at q = (0, 0, 1/3), ×2, 19 cm⁻¹, 3.0 km/s, 34 ps, 5.5%; branch 3 at q = (1/9, 0, 0), ×6, 28 cm⁻¹, 3.4 km/s, 6.5 ps, 5.2%; branch 3 at q = (1/9, 0, 1/3), ×6, 33 cm⁻¹, 3.1 km/s, 8.7 ps, 4.7%; branch 2 at q = (1/9, 0, 0), ×6, 16 cm⁻¹, 2.0 km/s, 15 ps, 3.9%; branch 1 at q = (0, 1/9, 1/3), ×6, 18 cm⁻¹, 1.8 km/s, 16 ps, 2.8%; branch 3 at q = (0, 1/9, 1/3), ×6, 33 cm⁻¹, 3.0 km/s, 5.1 ps, 2.5%; branch 1 at q = (1/9, 0, 1/3), ×6, 19 cm⁻¹, 1.8 km/s, 11 ps, 2.1%. The modes nearest Γ also stand for the longer waves that the mesh misses, so their shares, and those of the lowest frequencies, depend on the mesh. The four-phonon rates are sampled at random, so the lifetime and share of a mode that is scattered mostly that way can be far off.", "It would be 26% higher without four-phonon scattering, the same with one isotope of each element, and the same by relaxation times. Tunnelling between modes gives 74% of it, or 1.8 W/(m K), which is left out of the shares of the heat above. Our own correction for the longest sound waves, which phono3py's mesh samples poorly, gives 4% of the conductivity. In grains of 100 nm, whose walls scatter every phonon, it is 2.29 W/(m K), or 96% as much. That includes 1.8 W/(m K) of tunnelling, which was calculated again with the walls' scattering added to the modes' widths. Of the heat in those grains, tunnelling aside, half is carried below 38 cm⁻¹ and nine tenths below 89, and the lowest three branches carry 84%. Tunnelling isn't calculated again for the mean values without four-phonon scattering and with one isotope of each element, but is held at 1.8 W/(m K).", "By the fitted force constants, the lowest optical mode at Γ is 75 cm⁻¹, moving the atoms mostly along c, with 51% of its kinetic energy on Br and 44% on Ba; and the lowest mode of the waves that double the cell, at q = (0, 0, 3/2), is 35 cm⁻¹, moving the atoms mostly perpendicular to c, with 56% of its kinetic energy on Ba and 43% on Br. Under 40 cm⁻¹ the fit can be off by tens of cm⁻¹, and can hide a weak instability. A mode can be low because its atoms are heavy, so these shares needn't show which atom is held most loosely.", "At 300 K its phonons are strongly damped. Heat then also shifts their frequencies, which is left out, and can change the value by a third or more. The widths and the four-phonon share may be too high, and the conductivity too low, since the crystal has stiff bonds, with phonons up to 3490 cm⁻¹, and where such bonds swing, as in a molecular ion, this method can overstate four-phonon scattering. Hydrogen's zero-point motion is large, and its effect on the force constants is left out. In our test, r²SCAN gave LiH 1.5 times its measured conductivity, and NaH 3 times a pressed pellet's.", "A separate calculation of its harmonic spectrum, by frozen waves, found no imaginary mode at its own wavevectors."]}, "run_times": {"this_property": ["Drawing of randomly displaced supercells: 1 s on 4 vCPUs (AMD EPYC).", "r²SCAN+rVV10 single point, 32 runs: from 10 s (33 atoms, 6 k-points) to 23 s (44 atoms, 6 k-points) on 4 vCPUs (Intel Xeon), summing to 8.7 min.", "r²SCAN+rVV10 single point, 64 runs: from 3 s (55 atoms, 2×2×2 k-mesh) to 78 s (55 atoms, 6 k-points) on 16 vCPUs, summing to 8.9 min.", "r²SCAN DFPT permittivity and Born charges with their ground state (11 atoms, 108 k-points, further k-points of its own for the field's response): 14 s on 16 vCPUs (Intel Xeon).", "phono3py and FourPhonon, phonon Boltzmann transport with three-phonon scattering and randomly sampled four-phonon processes, after a fit of force constants to given forces (11 atoms, 729 three-phonon q-points): 3.0 min on 16 vCPUs (AMD EPYC).", "Together these used 3.8 vCPU-hours."]}}